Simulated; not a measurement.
{"step": "SiH3CH3* → CH3* + SiH3*", "covered_by": "Me-amd*, 4 in the cell, or 2.7 a nm²", "abbreviations": {"Me-amd": "N,N'-dimethylacetamidinate, C4H9N2"}, "face": "CoSi₂(111)", "about": "Part of a network of reactions for the thermal atomic layer deposition of CoSi2 on itself. The slab was cut from the crystal at rev-vdW-DF2's lattice (a = 5.349 Å), and is 10.7 Å thick, with its lowest 50% of atoms held and Si outermost. In rev-vdW-DF2 it had the lowest surface energy of 18 endings of 9 low-index faces that aren't polar, each in its smallest cell, at chemical potentials midway between those of the film's equilibria with its two neighbouring solids. In rev-vdW-DF2's tests of this slab with Cl, CO and an adatom, a finer k-mesh than the energies' moved an energy of adsorption by up to 0.02 eV (1.6%), a wider cell (where the site was the same) by 0.01 eV (1.2%), and more held layers by 0.09 eV (7.5%), where the percentages are of those energies' mean size.", "method": "Plane-wave PAW DFT in our DFT code. rev-vdW-DF2 made the structures and vibrations, from starts that learned potentials proposed, and r²SCAN+rVV10, optB88-vdW and RPBE are single points on those structures. optB88-vdW is close kin to rev-vdW-DF2, so their agreement shows little. RPBE has no dispersion, so it binds large fragments too weakly, to the slab and to each other. A star marks what is adsorbed. Energies are electronic, with no zero-point energy unless they say so. PET-MAD ran with D3 dispersion. The slab is Co48Si96, with its lowest 72 atoms held, in a cell of 1.49 nm² by 30 Å, with a dipole correction. Its k-mesh is 2×2 shifted for structures and 3×3 shifted for energies, which are extrapolated from a Gaussian smearing of 0.2 eV. Each energy had a search for lower electronic states. rev-vdW-DF2's also tested for a magnet, and the other methods have spin only where it found one. In a bond or a structure the slab's atoms are marked (s) and the layer's (l), and z is from the slab's highest atom under the layer alone. Atoms count as bonded within 1.22 times the sum of their covalent radii plus 0.1 Å, and hollows of different stacking aren't told apart. Wavenumbers are with the slab held still, so by the reduced mass the stretch of a bond to one of its atoms is too low, by up to about half where that atom is much the lighter. The layer is held still too, so the stretch of a heavy atom's bond to one of its light atoms can be several times too low. The layer's copies are spectators, and whatever the equation names is added to them. Every structure has that same count, which stay whole on the slab but are arranged anew, and its energy is taken against the layer alone, as its own search arranged it, which needn't be the lowest way. What is added can squeeze the spectators into the rest of a small cell, which can cost more than on a wide face at this coverage. Only a metal atom that is added, bare or in a complex, may bond to spectators, and not if one of its ligands is their like. Any other bond to one counts as another species, and so as another step. Whether such a layer would form, or last at a process's temperature, isn't tested here. Each reactant and product is at its lowest found, in a cell of its own with the whole layer. But SiH3CH3* was sought by landing the free molecule, so a lower form may lie behind a barrier. A path may pass through such a form, and the values still count from the given one.", "the_layer_alone_in_rev-vdW-DF2": {"copies_by_their_bonds": {"N to 1 Co; N to 1 Si": 3, "N to 1 Co and 1 Si; N to 1 Si": 1}}, "search": "The learned potential PET-MAD began 18 scans and 40 guesses with the bonds half made, tried tops in 112 further arrangements of the spectators, and refined the lowest. DFT tried 3 of its lowest paths, and a lower one may exist. Moves between sites, of the spectators too, are taken to be faster than the step.", "known_errors": ["Against 15 barriers of small molecules on Ru, Rh, Ir and NiAl, derived from measurements (three are those of functionals that match molecular beams, one of them RPBE), the mean absolute error was 0.41 eV (46% of the mean size) in rev-vdW-DF2, 0.50 (55%) in r²SCAN+rVV10, 0.35 (39%) in optB88-vdW and 0.16 (18%) in RPBE. On average rev-vdW-DF2 put the 7 from the gas 0.56 eV (77%) too low, the 5 splittings on the surface 0.29 eV (31%) too low and the 3 recombinations 0.28 eV (22%) too high. In rev-vdW-DF2, 29 differences between them of over 0.2 eV (0.87 on average) were 58% off, and 86% had the right sign. So rev-vdW-DF2 missed our pass mark (0.2 eV and 25%, with differences under 50% off and 85% right in sign). RPBE met it. Trends between faces are barely tested. No measured case had a halogen, a precursor or a large ligand, or was on Mo or a silicide.", "That check is of clean faces. Among spectators only two values were checked, water's binding among O on Ru and CO's barrier to burning among O on Rh (with 0.44 of a layer, against the measured 0.5), and the mean absolute error was 0.18 eV (20% of the mean size) in rev-vdW-DF2, 0.33 (37%) in r²SCAN+rVV10, 0.18 (21%) in optB88-vdW and 0.27 (30%) in RPBE. These are too few for a pass.", "A lower arrangement may exist. A fragment that is no step's reactant has seldom had such a start.", "Of 161 random states and tops on covered faces, a search twice as long from another seed found one lower by over 0.1 eV for 29 (18%), by 1.12 eV at most, and only a higher one for 25. It found one for 1 of the 2 that had none.", "In 14 random cases with no spin in the narrower cells, VASP's r²SCAN+rVV10 gave the saddles' heights over their two ends within 0.008 eV of this program's on average (1.0% of their mean size), and 0.04 eV at worst."], "outcome": "The top is a saddle that was converged on DFT's forces, with a negative curvature along its mode. DFT relaxations from its two sides gave the structures before and after it. Those could stop at 0.05 eV/Å, so either may be a shelf and no true minimum.", "top_above_the_reactants_eV": {"covered": {"rev-vdW-DF2": 2.1, "r²SCAN+rVV10": 2.13, "optB88-vdW": 2.24, "RPBE": 2.34, "range": "0.24 eV, 11% of their mean size (0.14 eV without RPBE)"}, "clean": {"rev-vdW-DF2": 1.71, "r²SCAN+rVV10": 1.65, "optB88-vdW": 1.8, "RPBE": 1.96}}, "top_above_the_free_molecule_eV": {"covered": {"rev-vdW-DF2": 1.63, "r²SCAN+rVV10": 1.65, "optB88-vdW": 1.64, "RPBE": 2.56, "range": "0.93 eV, 50% of their mean size (0.02 eV without RPBE)", "signs": "agree"}, "clean": {"rev-vdW-DF2": 1.43, "r²SCAN+rVV10": 1.37, "optB88-vdW": 1.46, "RPBE": 2.1}}, "top_above_the_products_eV": {"covered": {"rev-vdW-DF2": 3.01, "r²SCAN+rVV10": 2.89, "optB88-vdW": 3.24, "RPBE": 2.81, "range": "0.43 eV, 14% of their mean size (0.35 eV without RPBE)"}, "clean": {"rev-vdW-DF2": 2.44, "r²SCAN+rVV10": 2.64, "optB88-vdW": 2.41, "RPBE": 2.41}}, "reaction_energy_eV": {"covered": {"rev-vdW-DF2": -0.91, "r²SCAN+rVV10": -0.76, "optB88-vdW": -1.01, "RPBE": -0.47, "range": "0.54 eV, 69% of their mean size (0.25 eV without RPBE)", "signs": "agree"}, "clean": {"rev-vdW-DF2": -0.74, "r²SCAN+rVV10": -0.99, "optB88-vdW": -0.61, "RPBE": -0.44}}, "rates": {"about": "By transition-state theory, at kT/h over the highest in free energy of the top and the two sides, with no tunnelling, diffusion or count of equivalent paths. Where two fragments meet, a constant is per site, and is to be multiplied by both coverages. The adsorbate's atoms vibrate harmonically on a rigid slab, with imaginary modes and those under 50 cm⁻¹ raised to that, which understates the entropy of what is loosely bound. They leave out the layer's own vibrations and the entropy of its arrangements.", "°C": [200, 300, 400], "forward": {"rev-vdW-DF2_zero_point_change_to_the_top_eV": -0.11, "rev-vdW-DF2_prefactor_over_the_top_at_300_°C_per_s": "4.2e+12", "log10_rate_constant_per_s": {"rev-vdW-DF2": [-8.7, -4.9, -2.2], "r²SCAN+rVV10": [-9.0, -5.1, -2.4], "optB88-vdW": [-10.2, -6.1, -3.3], "RPBE": [-11.2, -7.0, -4.0], "range": [2.5, 2.1, 1.8], "range_without_RPBE": [1.5, 1.2, 1.1]}}, "backward": {"rev-vdW-DF2_zero_point_change_to_the_top_eV": -0.09, "rev-vdW-DF2_prefactor_over_the_top_at_300_°C_per_s": "4.2e+14", "log10_rate_constant_per_s": {"rev-vdW-DF2": [-16.6, -11.0, -7.1], "r²SCAN+rVV10": [-15.4, -10.0, -6.3], "optB88-vdW": [-19.1, -13.1, -8.9], "RPBE": [-14.5, -9.3, -5.6], "range": [4.6, 3.8, 3.3], "range_without_RPBE": [3.7, 3.1, 2.6]}}, "from_the_gas": {"about": "Of an ideal gas that is trapped at every collision, and then either leaves or takes this step, on 15 sites a nm². It assumes a free way to where the path begins, which may be a ready hole in the layer, so the real chance may be orders of magnitude lower.", "collisions_per_site_and_s_at_10_Pa": [12000.0, 11000.0, 10000.0], "log10_chance_per_collision_if_the_way_in_is_free": {"rev-vdW-DF2": [-19.1, -16.0, -13.8], "r²SCAN+rVV10": [-19.3, -16.2, -13.9], "optB88-vdW": [-19.2, -16.1, -13.8], "RPBE": [-29.0, -24.1, -20.7], "range": [9.9, 8.1, 6.9], "range_without_RPBE": [0.2, 0.2, 0.1]}}}, "in_rev-vdW-DF2": {"apart": {"SiH3CH3*": "it lies clear of the slab", "CH3*": "C to 1 Si", "SiH3*": "Si to 1 Co and 2 Si"}, "along_the_path": {"before": {"eV_against_the_top_on_the_structures_mesh": -1.9, "parting_C1–Si5_Å": 1.87, "bonded": "it lies clear of the slab"}, "top": {"eV_against_the_top_on_the_structures_mesh": 0.0, "parting_C1–Si5_Å": 2.57, "bonded": "C to 1 Si"}, "after": {"eV_against_the_top_on_the_structures_mesh": -0.5, "parting_C1–Si5_Å": 3.66, "bonded": "C to 1 Si"}}, "at_the_top": {"bonds_to_the_slab_Å": {"C1–Si(s)": [2.19]}, "own_bonds_Å": {"C1–H2": 1.09, "C1–H3": 1.09, "C1–H4": 1.09, "Si5–H6": 1.51, "Si5–H7": 1.51, "Si5–H8": 1.51}, "bader_charge_e": -0.4, "bader_charges_e": {"C1": -0.41, "H2": 0.06, "H3": 0.04, "H4": 0.05, "Si5": 1.88, "H6": -0.67, "H7": -0.67, "H8": -0.67}, "work_function_eV": {"the_layer_alone": 2.35, "with_it": 2.94}, "wavenumbers_cm-1": "476i 55 57 87 112 141 173 221 264 284 734 745 853 894 903 916 1311 1340 2010 2054 2062 2994 3160 3180", "to_the_nearest_spectators_Å": ["H3–H(l) 2.04", "H6–H(l) 2.60", "Si5–H(l) 3.01"], "structure_Å": "C1 0.00 0.00 2.07; H2 0.22 -1.07 2.04; H3 -0.88 0.34 2.62; H4 0.84 0.69 1.99; Si5 0.85 -0.59 4.43; H6 1.14 -2.07 4.31; H7 2.07 0.01 5.09; H8 -0.26 -0.50 5.46; Si(s) -0.69 0.00 -0.01; H(l) -2.55 -0.63 3.25; H(l) 2.29 -4.12 3.20; H(l) 0.96 2.41 4.21"}}, "notes": ["Some of the clean face's values are from a cell of another width.", "In RPBE the reactant lies above the free molecule at this structure, so barriers and rates from that state mean little there."], "doubts": ["Some of these results are doubtful; see the notes after them."], "notes_on_the_results": {"doubts": ["Past the top one product has yet to bond to the surface. DFT didn't follow the rest of the way, so the barrier may be too low."]}, "run_times": ["a search for a fragment's layers with the learned potential PET-MAD (249 atoms): 7,604 s on 16 vCPUs (AMD EPYC).", "anneals by molecular dynamics, and relaxations with a learned potential, and not DFT (204 atoms): 134 s on one shared H100.", "relaxations with a learned potential, and not DFT (204 atoms): 2 s on one shared H100.", "rev-vdW-DF2 relaxation of a slab in our DFT code, 4 runs (204 atoms): 276 to 642 s each on 16 vCPUs (AMD EPYC).", "rev-vdW-DF2 single point on a slab in our DFT code, with a search for lower electronic states, 2 runs (204 to 212 atoms): 492 to 509 s each on 32 vCPUs (Intel Xeon).", "a search for a fragment's poses with the learned potential PET-MAD (152 atoms): 346 s on 16 vCPUs (Intel Xeon).", "a search for a step's saddles with the learned potential PET-MAD, 2 runs (152 to 212 atoms): 3,163 to 6,965 s each on 16 vCPUs (AMD EPYC, Intel Xeon).", "a search for a fragment's poses among spectators with the learned potential PET-MAD (212 atoms): 1,442 s on 16 vCPUs (AMD EPYC).", "rev-vdW-DF2 search for a saddle and its ends in our DFT code, with the learned potential PET-MAD choosing the steps (212 atoms): 3,038 s on 16 vCPUs (Intel Xeon).", "r²SCAN+rVV10 single point on a slab in our DFT code, with a search for lower electronic states, 2 runs (204 to 212 atoms): 263 to 687 s each on 32 vCPUs (Intel Xeon).", "optB88-vdW single point on a slab in our DFT code, with a search for lower electronic states, 2 runs (204 to 212 atoms): 76 to 77 s each on 32 vCPUs (AMD EPYC).", "RPBE single point on a slab in our DFT code, with a search for lower electronic states, 2 runs (204 to 212 atoms): 53 to 142 s each on 32 vCPUs (AMD EPYC, Intel Xeon).", "rev-vdW-DF2 single point on a slab in our DFT code, with a search for lower electronic states (204 atoms): 116 s on 16 vCPUs (Intel Xeon).", "rev-vdW-DF2 force constants of an adsorbate by finite differences in our DFT code, 2 runs (212 atoms): 951 to 1,140 s each on 16 vCPUs (AMD EPYC, Intel Xeon)."]}